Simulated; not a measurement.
{"formula": "Bi6HfO8(PO4)2", "space_group": "C2", "property": "doping limits", "method": {"name": "r²SCAN supercells of the charged native defects, at one k-point, corrected for their size, and set against HSE06's band edges", "program": "VASP 6.6.1, with our DFT code for the band edges and the permittivity, and pydefect 0.10.1 for the correction", "known_error": "Where two crystals' limits differed by 0.75 eV or more, the one with the lower value had reached the higher measured carrier density in 26 of 26 p-type pairs, mostly against three oxides, and 36 of 47 n-type ones, and in wide gaps the limits can be too hopeful by 0.7 eV or more."}, "notes": ["The limits are from vacancies of Bi, Hf, P and O; the vacancy of a whole PO₄ ion; interstitial Bi, Hf, P and O; the antisites O on Hf, O on Bi, O on P, Hf on O, Hf on Bi, Bi on O, Bi on Hf, P on O, P on Hf, P on Bi and Hf on P. Of the sites of O, only three were calculated. Net charges are in brackets, with any spin. With its electrons paired, each is taken at its usual charges, or, if it has none, at growing charges of both signs, up to one that is too great for it, and beyond 4 only as far as its ions' full charges lead. Unpaired electrons are tried where one of those states has a level for them. A listed state needn't be the defect's stable one anywhere in the gap, and at a high charge may include carriers that the host traps beside it. No molecular ion was calculated as an interstitial. The supercell has 75 atoms, and its images lie 11.3 Å apart. There, at one mean-value k-point, away from Γ, VASP relaxed 219 defect structures with PBEsol, and then, with r²SCAN, each defect's best at each charge that it held. A relaxation stops, often at its first step in the second functional, once it is predicted to gain under 4 meV more in the first or 8 meV in the second, and that gain is counted. One that runs out of steps may have up to 50 meV left. The size correction (after Kumagai and Oba) uses a static permittivity of 19 to 47 by axis.", "A limit is the Fermi level at which the first of these native defects costs nothing, and says nothing of whether a dopant dissolves or is shallow.", "The remaining notes are on the crystal's structure and ground state.", "With spin–orbit coupling a gap in r²SCAN is usually too narrow, so it needn't be nearer the real one than the gap without."], "structure": {"cell": {"a": 15.581, "b": 5.458, "c": 11.429, "beta": 132.78}, "sites": [["Bi", "4c", 0.0089, 0, 0.3503], ["Bi", "4c", 0.1654, 0.4974, 0.6786], ["Bi", "4c", 0.1799, 0.5556, 0.0174], ["Hf", "2a", 0, 0.9827, 0], ["P", "4c", 0.1326, 0.4794, 0.2774], ["O", "2b", 0, 0.2493, 0.5], ["O", "2b", 0, 0.7638, 0.5], ["O", "4c", 0.0507, 0.6972, 0.166], ["O", "4c", 0.0683, 0.2427, 0.172], ["O", "4c", 0.1383, 0.4644, 0.4144], ["O", "4c", 0.1465, 0.7367, 0.8189], ["O", "4c", 0.1474, 0.2304, 0.8142], ["O", "4c", 0.1529, 0.9294, 0.058], ["O", "4c", 0.2486, 0.5017, 0.318]], "relaxed_in": "r²SCAN", "starting_structure": "a guess, made by putting other elements into another crystal's structure, and relaxing or resizing it with learned potentials"}, "values": {"host_band_gap_eV": 4.11, "p_type_limit_above_valence_band_eV": 1.31, "n_type_limit_below_conduction_band_eV": 0.9, "growth_for_these_limits": "the best for each doping"}, "ground_state": {"method": "r²SCAN", "program": "our DFT code", "energy_above_hull_meV_per_atom": 0, "magnetic_order": "none"}, "notes_on_the_results": {"notes": ["Aligned by the mean electrostatic potential, HSE06's valence-band top lies 0.53 eV below r²SCAN's, and its conduction-band bottom 0.22 eV above r²SCAN's, whose gap is 3.36 eV with the supercell's settings. These values leave out spin–orbit coupling, which narrows the ground state's gap by 0.35 eV. HSE06 can make a gap this wide too narrow, and both limits too hopeful. In our tests the limits were up to 0.7 eV too hopeful in main-group oxides and nitrides, and the gaps fell shortest in salts, while those of titanates and a tantalate were about right. The chemical potentials are bounded by the crystal's competing phases, calculated in our DFT code with r²SCAN at 0 K, and by O₂ at 1000 K and 1 bar, with free energies from CODATA and the NIST-JANAF tables. Any lower form of its own formula is ignored.", "p-type limit: 1.31 eV, counted from the valence-band top into the gap. With the Fermi level there, the O vacancy (2+) costs nothing. This is in the growth that favours p-type doping most, with chemical potentials, counted from the elements at 0 K, of −1.60 eV for Bi, −9.21 eV for Hf, −6.77 eV for P and −1.10 eV for O, in equilibrium with O₂ gas at 1000 K and 1 bar, solid HfO₂ from the Materials Project and solid Bi₁₅O₂₁(PO₄) from the Materials Project.", "In that growth, with the Fermi level at the valence-band top, the formation energies, in the order in which the donors would pin it, are −2.61 eV for the O vacancy (2+), −7.91 eV for P on O (7+), −3.03 eV for the PO₄ vacancy (3+), −4.74 eV for Bi on O (5+), −5.56 eV for Hf on O (6+), −0.86 eV for Hf on Bi (+), −4.95 eV for P on O (6+, spin 1/2), −3.57 eV for interstitial P (5+), −2.10 eV for interstitial Bi (3+), −3.43 eV for interstitial Bi (5+), −3.41 eV for interstitial Hf (5+, spin 1/2), −2.71 eV for interstitial Hf (4+), −1.36 eV for P on Bi (2+), −2.65 eV for Hf on O (5+, spin 1/2), −1.43 eV for P on Bi (3+, spin 1/2), −2.36 eV for P on O (5+), −1.80 eV for Bi on O (4+, spin 1/2), −1.35 eV for interstitial P (4+, spin 1/2), −0.64 eV for interstitial Hf (3+, spin 1/2), −0.04 eV for Hf on O (4+), 0.02 eV for Bi on Hf (+), 0.58 eV for Bi on O (3+), 0.22 eV for P on Hf (+), 0.48 eV for interstitial Bi (2+, spin 1/2), 0.41 eV for the O vacancy (+, spin 1/2), 2.46 eV for P on O (4+, spin 1/2), 2.72 eV for Hf on O (3+, spin 1/2), 4.24 eV for O on P (4+, spin 1/2), 3.42 eV for O on Bi (3+, spin 1), 2.76 eV for Bi on O (2+, spin 1/2), 4.53 eV for P on O (3+), 4.73 eV for O on P (3+, spin 1), 4.04 eV for O on Bi (2+, spin 1/2), 5.22 eV for Hf on O (2+), 5.33 eV for O on P (2+, spin 1/2), 5.50 eV for O on Hf (2+), 6.55 eV for P on O (2+, spin 1/2), 5.04 eV for Bi on O (+), 5.14 eV for O on Bi (+), 6.16 eV for O on P (+, spin 1), 6.72 eV for O on Hf (+, spin 1/2), 8.64 eV for Hf on O (+, spin 1/2) and 8.92 eV for P on O (+). For a lower form of Bi on O (3+) and a lower form of P on O (3+) there is only a rough estimate from PBEsol, by which each would pin the Fermi level later. Around the O vacancy (2+), its 4 nearest Bi (at first 2.22 to 2.40 Å away) move by 0.1 to 0.3 Å outwards, and its 3 nearest O (at first 2.65 to 2.69 Å away) move about 0.25 Å inwards.", "n-type limit: 0.90 eV, counted from the conduction-band bottom into the gap. With the Fermi level there, the Bi vacancy (3−) costs nothing. This is in the growth that favours n-type doping most, with chemical potentials, counted from the elements at 0 K, of 0.00 eV for Bi, −6.91 eV for Hf, −3.54 eV for P and −2.25 eV for O, in equilibrium with elemental Bi, solid HfO₂ from the Materials Project and solid BiPO₄ from the Materials Project.", "In that growth, with the Fermi level at the conduction-band bottom, the formation energies, in the order in which the acceptors would pin it, are −2.70 eV for the Bi vacancy (3−), −2.46 eV for the Hf vacancy (4−), −1.14 eV for interstitial O (2−), −2.83 eV for the P vacancy (5−), −0.43 eV for Bi on Hf (−), −1.88 eV for O on Bi (6−, spin 1/2), −0.40 eV for Bi on Hf (2−, spin 1/2), −0.50 eV for the P vacancy (4−, spin 1/2), 0.08 eV for O on Bi (4−, spin 1/2), 0.21 eV for O on P (5−), 0.48 eV for O on Hf (4−), 0.28 eV for Hf on P (−), 1.15 eV for O on Bi (3−), 1.78 eV for O on P (4−, spin 1/2), 2.48 eV for O on Hf (3−, spin 1/2), 3.93 eV for O on P (3−), 4.04 eV for Bi on O (3−), 1.35 eV for interstitial O (−, spin 1/2), 3.17 eV for O on Bi (2−, spin 1/2), 5.41 eV for P on O (3−), 4.05 eV for Bi on O (2−, spin 1/2), 5.36 eV for O on Hf (2−), 5.81 eV for O on P (2−, spin 1/2), 5.94 eV for P on O (2−, spin 1/2), 7.02 eV for Hf on O (2−), 3.79 eV for Bi on O (−), 5.15 eV for P on O (−), 5.58 eV for O on Bi (−), 7.22 eV for Hf on O (−, spin 1/2), 7.75 eV for O on Hf (−, spin 1/2) and 8.71 eV for O on P (−, spin 1). Where a defect costs more at a greater charge, by these energies it never takes that charge with the Fermi level in the gap. For a lower form of O on Bi (3−), O on Bi (5−), Hf on O (4−), Hf on O (3−), a lower form of Bi on O (3−) and a lower form of P on O (3−) there is only a rough estimate from PBEsol, by which each would pin the Fermi level later. Around the Bi vacancy (3−), its 4 nearest O (at first 2.19 to 2.64 Å away) move by 0.1 to 0.4 Å outwards.", "Interstitial Bi (6+), interstitial Bi (4+) and O on Hf (4+) are left out, since each doesn't hold that charge here, and takes electrons from the valence band or from distant atoms. O on Hf (6−), O on P (7−) and O on P (6−) are left out, since each doesn't hold that charge here, and gives electrons to the conduction band or to distant atoms. Whether a defect holds a charge was tested only in PBEsol or r²SCAN, so a state that is left out might be held with the Fermi level between r²SCAN's band edge and HSE06's. A hole or an electron in a wide orbital that is made of a band's own states is taken to move with that band's edge from r²SCAN to HSE06. The formation energies above include that change, which is 0.53 eV for O on Hf (+, spin 1/2) and 0.53 eV for P on Bi (3+, spin 1/2).", "The remaining notes are on the crystal's structure and ground state.", "Without spin–orbit coupling, a wide gap in r²SCAN of an oxide of Bi is typically within about 10% of the measured edge of absorption."]}, "run_times": {"this_property": ["Our DFT code, r²SCAN single point (25 atoms, 24 k-points): 18 s on 4 vCPUs (AMD EPYC).", "Our DFT code, HSE06 single point with band energies (25 atoms, 24 k-points, bands at 1 k-point): 2.7 min on 16 vCPUs (AMD EPYC).", "Our DFT code, r²SCAN single point with band energies (25 atoms, 72 k-points, bands at 4 k-points): 15 s on 16 vCPUs (AMD EPYC).", "Our DFT code, r²SCAN DFPT Γ-point phonons, permittivity and Born charges with their ground state (25 atoms, 24 k-points, further k-points of its own for the field's response): 1.8 min on 16 vCPUs (AMD EPYC).", "Our DFT code, r²SCAN DFPT Γ-point phonons with their ground state (25 atoms, 120 k-points): 4.3 min on 16 vCPUs (AMD EPYC).", "pydefect, finite-size charge corrections, 299 runs: 2 to 3 s each on 4 vCPUs, summing to 12 min.", "Its runs, timed or not, include those on the perfect crystal, and any on an element, but not those behind its hull of competing phases."]}}